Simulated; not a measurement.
{"formula": "YIr2Si4", "space_group": "Pnma", "property": "orbital make-up of the electronic states", "method": {"name": "r²SCAN, with Löwdin's projections of the states", "program": "our DFT code", "known_error": "In our tests on 61 crystals, our DFT code and VASP agreed within 0.05 eV on a centre and 1 point on a share nine times in ten, but another choice of orbitals often changes a share by 10 to 60% of itself, and typically moves a centre by 0.1 eV, or by 0.3 for an early metal's d and 0.7 for a metal's p."}, "notes": ["Our DFT code projects the states on free atoms' orbitals, made orthogonal by Löwdin's method, and our own script averages over energy, so counts and shares are approximate.", "A shell's centre is the mean energy of the middle 80% of its filled states, over all its element's atoms, and its marks are the means around their 10% and 90% points. Its count includes its share of the bonds, so a formally empty shell has one too.", "Energies are from the Fermi level, and states are counted down to −12 eV, or −17 for Y 4d and Si 3p. A shell may have gaps between its marks, so its centre is a mean and needn't be a level. Weight in a distant band can pull a mark far out, and the centre too.", "Densities of states are of both spins, and are converged to about 5%, except beside narrow peaks and in dips. Those at the Fermi level are averaged over about 0.1 eV, so beside a steep edge they take in its tail.", "The rest of the states lies in shells that aren't named, such as most elements' outer s, or in no orbital, as between the atoms. Most metals' empty p shells aren't projected on, so their neighbours' counts and shares take in part of that weight.", "The d shell of Y is wide enough to take in part of the neighbours' states, so its weight in the filled states and at the Fermi level can be too high.", "These states are calculated without spin–orbit coupling, which would split Ir 5d."], "structure": {"cell": {"a": 16.529, "b": 4.105, "c": 6.462}, "sites": [["Y", "4c", 0.141, 0.25, 0.0032], ["Ir", "4c", 0.2125, 0.25, 0.4799], ["Ir", "4c", 0.4669, 0.25, 0.2481], ["Si", "4c", 0.0649, 0.25, 0.5367], ["Si", "4c", 0.3052, 0.25, 0.7766], ["Si", "4c", 0.319, 0.25, 0.1851], ["Si", "4c", 0.4675, 0.25, 0.6339]], "relaxed_in": "r²SCAN", "starting_structure": "a calculated one from the Alexandria database"}, "values": {"filled_shells": {"Y 4d": {"electrons_per_atom": 2.5, "centre_eV": -3.71, "lower_mark_eV": -9.2, "upper_mark_eV": -0.8}, "Ir 5d": {"electrons_per_atom": 8.1, "centre_eV": -4.02, "lower_mark_eV": -6.8, "upper_mark_eV": -1.8}, "Si 3p": {"electrons_per_atom": 2.7, "centre_eV": -4.46, "lower_mark_eV": -8.7, "upper_mark_eV": -1.1}}, "states_at_the_fermi_level_per_eV_per_atom": 0.18, "mean_states_per_eV_per_atom_in_ranges_from_the_fermi_level": {"−1.5 to 0 eV": 0.35, "−0.3 to 0 eV": 0.21, "0 to 0.3 eV": 0.18, "0 to 1.5 eV": 0.2}, "shares_at_the_fermi_level_percent": {"Si 3p": 43, "Ir 5d": 22, "Y 4d": 17, "the rest": 18}, "states_at_the_fermi_level_per_eV_per_atom_of_its_element": {"Y 4d": 0.22, "Ir 5d": 0.14, "Si 3p": 0.14}}, "ground_state": {"method": "r²SCAN", "program": "our DFT code", "energy_above_hull_meV_per_atom": 74, "magnetic_order": "none"}, "notes_on_the_results": {"notes": ["Within 1.5 eV of the Fermi level the density of states, per eV and atom and averaged over about 0.1 eV, is highest (0.49) at the lower end of that range. Within 1.5 eV of the Fermi level it is lowest (0.096) at +0.80 eV."]}, "run_times": {"this_property": ["Our DFT code, r²SCAN single point with density of states (28 atoms, 162 k-points, 640-point k-mesh for the density of states): 47 s on 16 vCPUs (AMD EPYC)."]}}